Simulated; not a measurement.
{"formula": "Fe2GeI8", "space_group": "C2/m", "property": "effective masses", "method": {"name": "r²SCAN+U+rVV10 without spin–orbit coupling or phonons, as the bare bands' conductivity masses, averaged over each edge's carriers at 300 K", "program": "The DFT code and BoltzTraP2 26.3.1"}, "notes": ["A carrier's mass is the harmonic mean over directions.", "The distance to the next band is the least at one k-point, among the states within 0.1 eV of the edge.", "Spin–orbit coupling on its heavy atoms can change the masses markedly.", "The moments are held in their order, which a real crystal may have lost at 300 K. Another order, even of nearly the same energy, can halve or double a heavy mass.", "These masses can depend strongly on the U, and with the same U two codes differed by a quarter in one of our tests. Real carriers in such a crystal may hop as small polarons, which are left out.", "The remaining notes are on the crystal's structure and ground state.", "In our tests on five chlorides and bromides, the gap in r²SCAN with a U was up to 1.5 eV too narrow.", "r²SCAN+U+rVV10 can choose the wrong magnetic order, or give one to a crystal that really has none."], "caution": "Some of these results are doubtful; see the notes after them.", "values": {"electron_mass_mₑ": 8.4, "electron_masses_by_direction_mₑ": {"along c": 3.6, "along b": 17, "normal to the bc plane": 42}, "electron_density_of_states_mass_mₑ": 7.0, "effective_density_of_conduction_states_at_300_K_per_cm3": 4.6e+20, "distance_to_the_next_conduction_band_of_its_spin_eV": 0.0, "hole_mass_mₑ": 4.7, "hole_masses_by_direction_mₑ": {"along b": 3.9, "at 31° from the normal to the ab plane": 4.5, "at 7° from [10−1]": 6.0}, "hole_density_of_states_mass_mₑ": 5.2, "effective_density_of_valence_states_at_300_K_per_cm3": 3e+20, "distance_to_the_next_valence_band_of_its_spin_eV": 0.0}, "structure": {"cell": {"a": 14.586, "b": 8.528, "c": 6.899, "beta": 93.24}, "sites": [["Fe", "4i", 0.1747, 0, 0.6228], ["Ge", "2a", 0, 0, 0], ["I", "4i", 0.1754, 0, 0.2503], ["I", "4i", 0.3399, 0, 0.7443], ["I", "8j", 0.086, 0.2382, 0.7513]], "relaxed_in": "r²SCAN+U+rVV10 (U = 2.5 eV on Fe)", "starting_structure": "a calculated one from the Alexandria database"}, "ground_state": {"method": "r²SCAN+U+rVV10", "program": "dft", "energy_above_hull_meV_per_atom": 129, "magnetic_order": "antiferromagnetic"}, "notes_on_the_results": {"notes": ["The magnetic cell is twice as large as the crystal's primitive cell. That folds the bands, so the next band can be the same one, brought from another wavevector.", "The remaining notes are on the crystal's structure and ground state.", "The crystal's relaxation moved far from the starting structure."], "on_the_method": {"known_error": "We have no test on magnets or on bands as narrow as its electrons' and holes', whose masses depend strongly on the functional and the U, and whose real carriers often hop as small polarons."}}, "run_times": {"this_property": ["r²SCAN+U+rVV10 single point with band energies, 6 runs (22 atoms, 48 k-points, spin-polarised): from 17 s (bands at 1 k-point) to 4.5 min (bands at 182 k-points) on 16 vCPUs (AMD EPYC), summing to 14 min.", "BoltzTraP2, band interpolation and Boltzmann transport (22 atoms, 32 bands, 247 irreducible k-points): 6 s on 4 vCPUs (Intel Xeon).", "Together these used 3.8 vCPU-hours."]}}